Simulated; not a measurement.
{"formula": "LaNi3In6", "space_group": "Pmmn", "property": "plasma frequency and Fermi velocity", "method": {"name": "r²SCAN", "program": "The DFT code and BoltzTraP2 26.3.1", "known_error": "In our tests on 28 metals, its plasma frequencies missed the measured ones by 13% in the median and were mostly too high, most of all in the magnets Fe and FeSn, at 1.7 and 2.6 times the measured."}, "notes": ["BoltzTraP2 interpolated the bands from 1620 irreducible k-points. The sums over the Fermi surface are at 300 K, without spin–orbit coupling. The plasma frequency is Drude's, unscreened. All electrons are taken to have one mean free path λ, which isn't calculated. Correlations that make electrons heavier are left out."], "structure": {"origin_choice": 2, "cell": {"a": 4.383, "b": 7.573, "c": 12.131}, "sites": [["La", "2a", 0.25, 0.25, 0.1784], ["Ni", "2b", 0.25, 0.75, 0.0362], ["Ni", "4e", 0.25, 0.5758, 0.4341], ["In", "2a", 0.25, 0.25, 0.489], ["In", "2b", 0.25, 0.75, 0.25], ["In", "4e", 0.25, 0.0521, 0.9173], ["In", "4e", 0.25, 0.5439, 0.6592]], "relaxed_in": "r²SCAN", "starting_structure": "a calculated one from the Materials Project"}, "values": {"plasma_frequency_eV": 3.68, "rms_fermi_velocity_1e5_m_per_s": 4.95, "resistivity_times_mean_free_path_1e-16_ohm_m2": 18.7, "lowest_plasma_frequency_eV": 2.58, "highest_plasma_frequency_eV": 4.57, "resistivity_times_mean_free_path_along_best_axis_1e-16_ohm_m2": 12.1, "resistivity_times_mean_free_path_along_worst_axis_1e-16_ohm_m2": 36.8}, "ground_state": {"method": "r²SCAN", "program": "dft", "energy_above_hull_meV_per_atom": 13, "magnetic_order": "none"}, "notes_on_the_results": {"notes": ["The plasma frequency is 4.57 eV along a, 3.61 along b and 2.58 along c, with a root mean square of 3.68.", "The resistivity times λ is 12.1 × 10⁻¹⁶ Ω m² along a, 19.8 along b and 36.8 along c, with a harmonic mean of 18.7."]}, "run_times": {"this_property": ["r²SCAN single point with band energies, 10 runs (20 atoms, 112 k-points): from 17 s (bands at 46 k-points) to 1.9 min (bands at 810 k-points) on 16 vCPUs (AMD EPYC), summing to 8.9 min.", "BoltzTraP2, band interpolation and Boltzmann transport, 5 runs (20 atoms, 10 bands): from 3 s (46 irreducible k-points) to 16 s (1,620 irreducible k-points) on 4 vCPUs (AMD EPYC), summing to 32 s.", "Together these used 2.4 vCPU-hours."]}}